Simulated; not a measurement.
{"material": "amorphous Y₀.₇Ti₀.₃O₁.₆₅ on 4H-SiC", "family": "amorphous insulators on GaN and silicon carbide", "design": {"channel": "4H-SiC", "host": "Y", "guest": "Ti", "share": 0.3, "nitrogen": 0}, "what": "one periodic stack of amorphous Y₀.₇Ti₀.₃O₁.₆₅ and 4H-SiC(0001), with two interfaces", "formula": "Ti11Y26C120H24O73Si120", "method": "Quenched from the melt with the learned potential PET-MAD, and partly relaxed in r²SCAN with the channel's inner planes held. The barriers use this stack's line-up, HSE06 edges for the channel, and dielectric-dependent PBE0 edges for the vibrating glass. The channel is two mirrored halves, whose backs are capped with hydrogen and face each other across a gap.", "check_against_measurements": {"summary": "Barriers for holes were compared with 18 photoemission values from three groups, mostly of simple oxides on GaN. A change of insulator within one group's values was 0.63 eV off, against 1.03 eV for predicting no change, but among the metal oxides alone it was hardly better than predicting no change. Barriers for electrons failed the same check (1.6 eV off, no better than no change), and oxynitrides, the interface's own dipole and the other properties are unchecked.", "properties": {"barrier for holes": {"bar": "missed, with an error in a change of 0.63 eV, where 0.5 was allowed and predicting no change gives 1.03", "least_change_taken_as_resolved": "0.65 eV"}}, "failed": {"barrier for electrons": "an error in a change of 1.63 eV, against a bar of 0.50 and 1.60 for predicting no change"}}, "caveats": ["The hybrid's gaps of these glasses can miss those of real films by about 2 eV either way. Silica's is 9.9 eV against a measured 8.9 (Afanas'ev and Stesmans, 2000), and MgO's barriers on GaN are 2.3 eV for holes and 0.1 for electrons, against a measured 1.2 and 2.8 (Supardan and colleagues, 2019)."], "caution": "Some of these results are doubtful; see the notes after them.", "quench_ps": 13.8, "barriers_ev": {"electrons": -0.421, "holes": 2.813}, "r2scan_gap_at_one_k_point_ev": 1.744, "largest_force_left_ev_angstrom": 0.104, "structure_from_learned_potential": {"lattice_angstrom": [[9.228, 5.328, 0.0], [-9.228, 5.328, 0.0], [0.0, 0.0, 44.823]], "sites_fractional": [["Si", 0.9935, 0.4931, 0.6127], ["Si", 0.1677, 0.8397, 0.6119], ["Si", 0.9922, 0.9985, 0.6101], ["Si", 0.1621, 0.3298, 0.6123], ["Si", 0.3304, 0.6653, 0.6126], ["Si", 0.3318, 0.1703, 0.6127], ["Si", 0.5014, 0.5041, 0.6111], ["Si", 0.6619, 0.8355, 0.6109], ["Si", 0.4979, 0.0034, 0.6132], ["Si", 0.6635, 0.3383, 0.6125], ["Si", 0.8403, 0.6699, 0.6107], ["Si", 0.8307, 0.1649, 0.6117], ["C", 0.163, 0.6662, 0.5994], ["C", 0.3337, 0.0038, 0.598], ["C", 0.1628, 0.1652, 0.5976], ["C", 0.331, 0.4998, 0.598], ["C", 0.4948, 0.8336, 0.598], ["C", 0.4978, 0.3358, 0.5977], ["C", 0.6697, 0.6707, 0.5979], ["C", 0.8278, 0.9997, 0.5965], ["C", 0.6651, 0.1694, 0.5987], ["C", 0.8323, 0.4997, 0.5972], ["C", 0.0019, 0.837, 0.5966], ["C", 0.9973, 0.3309, 0.5977], ["Si", 0.1659, 0.6665, 0.5562], ["Si", 0.3336, 0.0008, 0.5558], ["Si", 0.1662, 0.1665, 0.5555], ["Si", 0.3327, 0.4999, 0.5557], ["Si", 0.4987, 0.8333, 0.5556], ["Si", 0.4995, 0.3335, 0.5556], ["Si", 0.6673, 0.6674, 0.5554], ["Si", 0.8323, 0.0001, 0.5548], ["Si", 0.6663, 0.1672, 0.556], ["Si", 0.8331, 0.4995, 0.5554], ["Si", 0.0007, 0.8341, 0.5549], ["Si", 0.9994, 0.3328, 0.5556], ["C", 0.1667, 0.5, 0.5413], ["C", 0.3333, 0.8333, 0.5413], ["C", 0.1667, 1.0, 0.5413], ["C", 0.3333, 0.3333, 0.5413], ["C", 0.5, 0.6667, 0.5413], ["C", 0.5, 0.1667, 0.5413], ["C", 0.6667, 0.5, 0.5413], ["C", 0.8333, 0.8333, 0.5413], ["C", 0.6667, 1.0, 0.5413], ["C", 0.8333, 0.3333, 0.5413], ["C", 0.0, 0.6667, 0.5413], ["C", 0.0, 0.1667, 0.5413], ["Si", 0.1667, 0.5, 0.499], ["Si", 0.3333, 0.8333, 0.499], ["Si", 0.1667, 1.0, 0.499], ["Si", 0.3333, 0.3333, 0.499], ["Si", 0.5, 0.6667, 0.499], ["Si", 0.5, 0.1667, 0.499], ["Si", 0.6667, 0.5, 0.499], ["Si", 0.8333, 0.8333, 0.499], ["Si", 0.6667, 1.0, 0.499], ["Si", 0.8333, 0.3333, 0.499], ["Si", 0.0, 0.6667, 0.499], ["Si", 0.0, 0.1667, 0.499], ["C", 0.1667, 0.6667, 0.485], ["C", 0.3333, 0.0, 0.485], ["C", 0.1667, 0.1667, 0.485], ["C", 0.3333, 0.5, 0.485], ["C", 0.5, 0.8333, 0.485], ["C", 0.5, 0.3333, 0.485], ["C", 0.6667, 0.6667, 0.485], ["C", 0.8333, 0.0, 0.485], ["C", 0.6667, 0.1667, 0.485], ["C", 0.8333, 0.5, 0.485], ["C", 0.0, 0.8333, 0.485], ["C", 0.0, 0.3333, 0.485], ["Si", 0.1667, 0.6667, 0.4429], ["Si", 0.3333, 0.0, 0.4429], ["Si", 0.1667, 0.1667, 0.4429], ["Si", 0.3333, 0.5, 0.4429], ["Si", 0.5, 0.8333, 0.4429], ["Si", 0.5, 0.3333, 0.4429], ["Si", 0.6667, 0.6667, 0.4429], ["Si", 0.8333, 0.0, 0.4429], ["Si", 0.6667, 0.1667, 0.4429], ["Si", 0.8333, 0.5, 0.4429], ["Si", 0.0, 0.8333, 0.4429], ["Si", 0.0, 0.3333, 0.4429], ["C", 1.0, 0.5, 0.4289], ["C", 0.1667, 0.8333, 0.4289], ["C", 0.0, 0.0, 0.4289], ["C", 0.1667, 0.3333, 0.4289], ["C", 0.3333, 0.6667, 0.4289], ["C", 0.3333, 0.1667, 0.4289], ["C", 0.5, 0.5, 0.4289], ["C", 0.6667, 0.8333, 0.4289], ["C", 0.5, 1.0, 0.4289], ["C", 0.6667, 0.3333, 0.4289], ["C", 0.8333, 0.6667, 0.4289], ["C", 0.8333, 0.1667, 0.4289], ["Si", 1.0, 0.5, 0.3867], ["Si", 0.1667, 0.8333, 0.3867], ["Si", 0.0, 0.0, 0.3867], ["Si", 0.1667, 0.3333, 0.3867], ["Si", 0.3333, 0.6667, 0.3867], ["Si", 0.3333, 0.1667, 0.3867], ["Si", 0.5, 0.5, 0.3867], ["Si", 0.6667, 0.8333, 0.3867], ["Si", 0.5, 1.0, 0.3867], ["Si", 0.6667, 0.3333, 0.3867], ["Si", 0.8333, 0.6667, 0.3867], ["Si", 0.8333, 0.1667, 0.3867], ["C", 0.1667, 0.6667, 0.3726], ["C", 0.3333, 0.0, 0.3726], ["C", 0.1667, 0.1667, 0.3726], ["C", 0.3333, 0.5, 0.3726], ["C", 0.5, 0.8333, 0.3726], ["C", 0.5, 0.3333, 0.3726], ["C", 0.6667, 0.6667, 0.3726], ["C", 0.8333, 0.0, 0.3726], ["C", 0.6667, 0.1667, 0.3726], ["C", 0.8333, 0.5, 0.3726], ["C", 0.0, 0.8333, 0.3726], ["C", 0.0, 0.3333, 0.3726], ["H", 0.1667, 0.6667, 0.3487], ["H", 0.3333, 0.0, 0.3487], ["H", 0.1667, 0.1667, 0.3487], ["H", 0.3333, 0.5, 0.3487], ["H", 0.5, 0.8333, 0.3487], ["H", 0.5, 0.3333, 0.3487], ["H", 0.6667, 0.6667, 0.3487], ["H", 0.8333, 0.0, 0.3487], ["H", 0.6667, 0.1667, 0.3487], ["H", 0.8333, 0.5, 0.3487], ["H", 0.0, 0.8333, 0.3487], ["H", 0.0, 0.3333, 0.3487], ["Si", 0.0027, 0.5009, 0.9997], ["Si", 0.1645, 0.832, 0.999], ["Si", 0.0031, 0.0052, 0.9998], ["Si", 0.1739, 0.3365, 0.9988], ["Si", 0.3331, 0.6679, 0.9986], ["Si", 0.334, 0.1675, 0.9997], ["Si", 0.5076, 0.5141, 0.0015], ["Si", 0.6707, 0.8394, 0.9996], ["Si", 0.4981, 0.0014, 0.9999], ["Si", 0.6705, 0.3436, 0.0004], ["Si", 0.835, 0.6729, 0.0017], ["Si", 0.833, 0.1712, 0.9992], ["C", 0.1679, 0.668, 0.0136], ["C", 0.3323, 0.0005, 0.0136], ["C", 0.1698, 0.1699, 0.0139], ["C", 0.3356, 0.5045, 0.014], ["C", 0.501, 0.8354, 0.013], ["C", 0.5006, 0.3389, 0.0132], ["C", 0.6715, 0.6757, 0.0156], ["C", 0.8355, 0.0053, 0.0135], ["C", 0.6658, 0.1712, 0.0134], ["C", 0.8378, 0.5054, 0.0144], ["C", 0.0024, 0.8382, 0.0142], ["C", 0.0035, 0.3344, 0.013], ["Si", 0.167, 0.6668, 0.0558], ["Si", 0.3329, 0.9999, 0.0559], ["Si", 0.1671, 0.1673, 0.056], ["Si", 0.3332, 0.5007, 0.056], ["Si", 0.5, 0.8333, 0.0557], ["Si", 0.4997, 0.334, 0.0559], ["Si", 0.6674, 0.6685, 0.0569], ["Si", 0.8337, 0.0009, 0.0559], ["Si", 0.6665, 0.1674, 0.0559], ["Si", 0.8344, 0.5008, 0.0563], ["Si", 0.0007, 0.8344, 0.0562], ["Si", 0.0008, 0.3333, 0.0556], ["C", 0.1667, 0.5, 0.0701], ["C", 0.3333, 0.8333, 0.0701], ["C", 0.1667, 1.0, 0.0701], ["C", 0.3333, 0.3333, 0.0701], ["C", 0.5, 0.6667, 0.0701], ["C", 0.5, 0.1667, 0.0701], ["C", 0.6667, 0.5, 0.0701], ["C", 0.8333, 0.8333, 0.0701], ["C", 0.6667, 1.0, 0.0701], ["C", 0.8333, 0.3333, 0.0701], ["C", 0.0, 0.6667, 0.0701], ["C", 0.0, 0.1667, 0.0701], ["Si", 0.1667, 0.5, 0.1123], ["Si", 0.3333, 0.8333, 0.1123], ["Si", 0.1667, 1.0, 0.1123], ["Si", 0.3333, 0.3333, 0.1123], ["Si", 0.5, 0.6667, 0.1123], ["Si", 0.5, 0.1667, 0.1123], ["Si", 0.6667, 0.5, 0.1123], ["Si", 0.8333, 0.8333, 0.1123], ["Si", 0.6667, 1.0, 0.1123], ["Si", 0.8333, 0.3333, 0.1123], ["Si", 0.0, 0.6667, 0.1123], ["Si", 0.0, 0.1667, 0.1123], ["C", 0.1667, 0.6667, 0.1264], ["C", 0.3333, 0.0, 0.1264], ["C", 0.1667, 0.1667, 0.1264], ["C", 0.3333, 0.5, 0.1264], ["C", 0.5, 0.8333, 0.1264], ["C", 0.5, 0.3333, 0.1264], ["C", 0.6667, 0.6667, 0.1264], ["C", 0.8333, 0.0, 0.1264], ["C", 0.6667, 0.1667, 0.1264], ["C", 0.8333, 0.5, 0.1264], ["C", 0.0, 0.8333, 0.1264], ["C", 0.0, 0.3333, 0.1264], ["Si", 0.1667, 0.6667, 0.1685], ["Si", 0.3333, 0.0, 0.1685], ["Si", 0.1667, 0.1667, 0.1685], ["Si", 0.3333, 0.5, 0.1685], ["Si", 0.5, 0.8333, 0.1685], ["Si", 0.5, 0.3333, 0.1685], ["Si", 0.6667, 0.6667, 0.1685], ["Si", 0.8333, 0.0, 0.1685], ["Si", 0.6667, 0.1667, 0.1685], ["Si", 0.8333, 0.5, 0.1685], ["Si", 0.0, 0.8333, 0.1685], ["Si", 0.0, 0.3333, 0.1685], ["C", 1.0, 0.5, 0.1824], ["C", 0.1667, 0.8333, 0.1824], ["C", 0.0, 0.0, 0.1824], ["C", 0.1667, 0.3333, 0.1824], ["C", 0.3333, 0.6667, 0.1824], ["C", 0.3333, 0.1667, 0.1824], ["C", 0.5, 0.5, 0.1824], ["C", 0.6667, 0.8333, 0.1824], ["C", 0.5, 1.0, 0.1824], ["C", 0.6667, 0.3333, 0.1824], ["C", 0.8333, 0.6667, 0.1824], ["C", 0.8333, 0.1667, 0.1824], ["Si", 1.0, 0.5, 0.2247], ["Si", 0.1667, 0.8333, 0.2247], ["Si", 0.0, 0.0, 0.2247], ["Si", 0.1667, 0.3333, 0.2247], ["Si", 0.3333, 0.6667, 0.2247], ["Si", 0.3333, 0.1667, 0.2247], ["Si", 0.5, 0.5, 0.2247], ["Si", 0.6667, 0.8333, 0.2247], ["Si", 0.5, 1.0, 0.2247], ["Si", 0.6667, 0.3333, 0.2247], ["Si", 0.8333, 0.6667, 0.2247], ["Si", 0.8333, 0.1667, 0.2247], ["C", 0.1667, 0.6667, 0.2388], ["C", 0.3333, 0.0, 0.2388], ["C", 0.1667, 0.1667, 0.2388], ["C", 0.3333, 0.5, 0.2388], ["C", 0.5, 0.8333, 0.2388], ["C", 0.5, 0.3333, 0.2388], ["C", 0.6667, 0.6667, 0.2388], ["C", 0.8333, 0.0, 0.2388], ["C", 0.6667, 0.1667, 0.2388], ["C", 0.8333, 0.5, 0.2388], ["C", 0.0, 0.8333, 0.2388], ["C", 0.0, 0.3333, 0.2388], ["H", 0.1667, 0.6667, 0.2626], ["H", 0.3333, 0.0, 0.2626], ["H", 0.1667, 0.1667, 0.2626], ["H", 0.3333, 0.5, 0.2626], ["H", 0.5, 0.8333, 0.2626], ["H", 0.5, 0.3333, 0.2626], ["H", 0.6667, 0.6667, 0.2626], ["H", 0.8333, 0.0, 0.2626], ["H", 0.6667, 0.1667, 0.2626], ["H", 0.8333, 0.5, 0.2626], ["H", 0.0, 0.8333, 0.2626], ["H", 0.0, 0.3333, 0.2626], ["O", 0.3337, 0.6606, 0.65], ["Y", 0.8845, 0.8964, 0.7379], ["O", 0.4963, 0.0016, 0.6497], ["Y", 0.6204, 0.0522, 0.7539], ["O", 0.3275, 0.496, 0.8348], ["Y", 0.3275, 0.4722, 0.6764], ["O", 0.3267, 0.7186, 0.8912], ["O", 0.4656, 0.3517, 0.7587], ["O", 0.5294, 0.1185, 0.7966], ["O", 0.6496, 0.5237, 0.9144], ["O", 0.9894, 0.0889, 0.7], ["O", 0.9223, 0.331, 0.7193], ["Y", 0.8453, 0.259, 0.8711], ["O", 0.5298, 0.4549, 0.8554], ["O", 0.3242, 0.1723, 0.6488], ["O", 0.3802, 0.8555, 0.7658], ["Y", 0.948, 0.8689, 0.8686], ["Y", 0.4633, 0.8402, 0.6814], ["O", 0.8692, 0.82, 0.9157], ["O", 0.0291, 0.8321, 0.7084], ["O", 0.3299, 0.6648, 0.9617], ["Y", 0.7672, 0.2773, 0.6792], ["O", 0.7112, 0.4548, 0.7974], ["O", 0.268, 0.2109, 0.8182], ["O", 0.7716, 0.8194, 0.6947], ["Y", 0.2715, 0.6077, 0.7493], ["O", 0.9553, 0.6763, 0.8591], ["O", 0.039, 0.6343, 0.7643], ["Ti", 0.1565, 0.4821, 0.825], ["O", 0.4549, 0.2334, 0.9029], ["O", 0.183, 0.6674, 0.8339], ["O", 0.4472, 0.5791, 0.7739], ["O", 0.6638, 0.3521, 0.6488], ["O", 0.7602, 0.0987, 0.8326], ["Ti", 0.458, 0.2574, 0.7247], ["O", 0.8246, 0.6755, 0.9654], ["O", 0.6793, 0.3625, 0.9639], ["O", 0.5293, 0.5465, 0.9655], ["Y", 0.1497, 0.0245, 0.6762], ["O", 0.7275, 0.9454, 0.7803], ["Ti", 0.8085, 0.9783, 0.6738], ["Y", 0.4766, 0.8319, 0.9302], ["O", 0.7889, 0.2559, 0.7751], ["O", 0.6758, 0.842, 0.9623], ["O", 0.489, 0.4207, 0.7038], ["O", 0.9804, 0.4737, 0.6491], ["Y", 0.9406, 0.2051, 0.7988], ["O", 0.1747, 0.8805, 0.891], ["Y", 0.1615, 0.4808, 0.9284], ["Y", 0.4128, 0.3686, 0.9367], ["Y", 0.4592, 0.4199, 0.8063], ["O", 0.4641, 0.6571, 0.7151], ["O", 0.0677, 0.9397, 0.7686], ["Y", 0.6408, 0.1829, 0.9355], ["O", 0.9937, 0.143, 0.7569], ["O", 0.6914, 0.0515, 0.9066], ["O", 0.5118, 0.5199, 0.6476], ["Ti", 0.0333, 0.2494, 0.7236], ["O", 0.1611, 0.3262, 0.6486], ["O", 0.5841, 0.7329, 0.9102], ["O", 0.1541, 0.8264, 0.9629], ["O", 0.9671, 0.0105, 0.8239], ["Ti", 0.6022, 0.3719, 0.8814], ["O", 0.8194, 0.1695, 0.9628], ["O", 0.057, 0.3029, 0.8445], ["O", 0.8276, 0.1507, 0.6488], ["O", 0.6562, 0.8481, 0.648], ["Y", 0.6988, 0.5899, 0.6789], ["O", 0.9661, 0.9872, 0.6467], ["Y", 0.4892, 0.6495, 0.8673], ["O", 0.7249, 0.7895, 0.8483], ["O", 0.1364, 0.4383, 0.7866], ["Ti", 0.6978, 0.2861, 0.8106], ["Ti", 0.6976, 0.7009, 0.9355], ["O", 0.1972, 0.3445, 0.9623], ["Y", 0.8943, 0.0701, 0.928], ["O", 0.72, 0.6401, 0.7426], ["Ti", 0.1504, 0.7141, 0.8773], ["Y", 0.1617, 0.9843, 0.9329], ["Y", 0.2146, 0.27, 0.8683], ["Ti", 0.125, 0.0295, 0.805], ["O", 0.1654, 0.8511, 0.6488], ["O", 0.3323, 0.163, 0.9627], ["O", 0.6845, 0.0177, 0.7025], ["Y", 0.3732, 0.9007, 0.8131], ["O", 0.831, 0.5073, 0.6996], ["O", 0.5088, 0.8225, 0.8312], ["O", 0.244, 0.732, 0.7088], ["O", 0.3003, 0.0833, 0.7185], ["O", 0.0463, 0.5743, 0.9036], ["O", 0.8648, 0.6747, 0.6467], ["Ti", 0.5265, 0.5535, 0.74], ["Y", 0.1856, 0.8587, 0.7415], ["O", 0.0106, 0.0154, 0.9633], ["O", 0.2158, 0.4028, 0.722], ["Y", 0.8288, 0.4575, 0.7461], ["O", 0.4924, 0.9973, 0.963], ["O", 0.9982, 0.2804, 0.9059], ["Y", 0.0451, 0.6609, 0.6778], ["O", 0.1631, 0.8993, 0.8219], ["O", 0.6424, 0.273, 0.8506], ["O", 0.9113, 0.4065, 0.8249], ["O", 0.082, 0.0782, 0.8953], ["Ti", 0.7005, 0.9103, 0.822], ["O", 0.0025, 0.4954, 0.9632], ["Y", 0.9619, 0.6276, 0.8134], ["O", 0.616, 0.2345, 0.7251], ["O", 0.3206, 0.4393, 0.9014], ["O", 0.7578, 0.3589, 0.9024], ["Y", 0.8698, 0.545, 0.9333]]}, "structure_after_r2scan": {"lattice_angstrom": [[9.228, 5.328, 0.0], [-9.228, 5.328, 0.0], [0.0, 0.0, 44.823]], "sites_fractional": [["Si", 0.9932, 0.4895, 0.612], ["Si", 0.1678, 0.8363, 0.6117], ["Si", 0.993, 0.9959, 0.6099], ["Si", 0.162, 0.327, 0.6117], ["Si", 0.33, 0.6615, 0.6123], ["Si", 0.3315, 0.1676, 0.6125], ["Si", 0.5016, 0.5012, 0.6108], ["Si", 0.6626, 0.8324, 0.6106], ["Si", 0.4985, 0.0006, 0.6133], ["Si", 0.664, 0.3354, 0.6124], ["Si", 0.8407, 0.6669, 0.6106], ["Si", 0.8318, 0.1618, 0.6115], ["C", 0.163, 0.6635, 0.5994], ["C", 0.3341, 0.0014, 0.5981], ["C", 0.163, 0.1627, 0.5974], ["C", 0.3314, 0.4971, 0.5979], ["C", 0.4952, 0.831, 0.5981], ["C", 0.498, 0.333, 0.5977], ["C", 0.67, 0.668, 0.598], ["C", 0.8286, 0.9968, 0.5964], ["C", 0.6659, 0.167, 0.5989], ["C", 0.832, 0.4971, 0.597], ["C", 0.0019, 0.8343, 0.5967], ["C", 0.9974, 0.3282, 0.5973], ["Si", 0.1659, 0.666, 0.556], ["Si", 0.3336, 0.0004, 0.5558], ["Si", 0.1661, 0.1659, 0.5554], ["Si", 0.3328, 0.4993, 0.5555], ["Si", 0.4987, 0.8329, 0.5556], ["Si", 0.4995, 0.3329, 0.5555], ["Si", 0.6675, 0.667, 0.5554], ["Si", 0.8324, 0.9996, 0.5547], ["Si", 0.6665, 0.1669, 0.556], ["Si", 0.833, 0.4991, 0.5553], ["Si", 0.0007, 0.8337, 0.5549], ["Si", 0.9993, 0.3322, 0.5553], ["C", 0.1667, 0.5, 0.5413], ["C", 0.3333, 0.8333, 0.5413], ["C", 0.1667, 1.0, 0.5413], ["C", 0.3333, 0.3333, 0.5413], ["C", 0.5, 0.6667, 0.5413], ["C", 0.5, 0.1667, 0.5413], ["C", 0.6667, 0.5, 0.5413], ["C", 0.8333, 0.8333, 0.5413], ["C", 0.6667, 1.0, 0.5413], ["C", 0.8333, 0.3333, 0.5413], ["C", 0.0, 0.6667, 0.5413], ["C", 0.0, 0.1667, 0.5413], ["Si", 0.1667, 0.5, 0.499], ["Si", 0.3333, 0.8333, 0.499], ["Si", 0.1667, 1.0, 0.499], ["Si", 0.3333, 0.3333, 0.499], ["Si", 0.5, 0.6667, 0.499], ["Si", 0.5, 0.1667, 0.499], ["Si", 0.6667, 0.5, 0.499], ["Si", 0.8333, 0.8333, 0.499], ["Si", 0.6667, 1.0, 0.499], ["Si", 0.8333, 0.3333, 0.499], ["Si", 0.0, 0.6667, 0.499], ["Si", 0.0, 0.1667, 0.499], ["C", 0.1667, 0.6667, 0.485], ["C", 0.3333, 0.0, 0.485], ["C", 0.1667, 0.1667, 0.485], ["C", 0.3333, 0.5, 0.485], ["C", 0.5, 0.8333, 0.485], ["C", 0.5, 0.3333, 0.485], ["C", 0.6667, 0.6667, 0.485], ["C", 0.8333, 0.0, 0.485], ["C", 0.6667, 0.1667, 0.485], ["C", 0.8333, 0.5, 0.485], ["C", 0.0, 0.8333, 0.485], ["C", 0.0, 0.3333, 0.485], ["Si", 0.1667, 0.6667, 0.4429], ["Si", 0.3333, 0.0, 0.4429], ["Si", 0.1667, 0.1667, 0.4429], ["Si", 0.3333, 0.5, 0.4429], ["Si", 0.5, 0.8333, 0.4429], ["Si", 0.5, 0.3333, 0.4429], ["Si", 0.6667, 0.6667, 0.4429], ["Si", 0.8333, 0.0, 0.4429], ["Si", 0.6667, 0.1667, 0.4429], ["Si", 0.8333, 0.5, 0.4429], ["Si", 0.0, 0.8333, 0.4429], ["Si", 0.0, 0.3333, 0.4429], ["C", 1.0, 0.5, 0.4289], ["C", 0.1667, 0.8333, 0.4289], ["C", 0.0, 0.0, 0.4289], ["C", 0.1667, 0.3333, 0.4289], ["C", 0.3333, 0.6667, 0.4289], ["C", 0.3333, 0.1667, 0.4289], ["C", 0.5, 0.5, 0.4289], ["C", 0.6667, 0.8333, 0.4289], ["C", 0.5, 1.0, 0.4289], ["C", 0.6667, 0.3333, 0.4289], ["C", 0.8333, 0.6667, 0.4289], ["C", 0.8333, 0.1667, 0.4289], ["Si", 1.0, 0.5, 0.3867], ["Si", 0.1667, 0.8333, 0.3867], ["Si", 0.0, 0.0, 0.3867], ["Si", 0.1667, 0.3333, 0.3867], ["Si", 0.3333, 0.6667, 0.3867], ["Si", 0.3333, 0.1667, 0.3867], ["Si", 0.5, 0.5, 0.3867], ["Si", 0.6667, 0.8333, 0.3867], ["Si", 0.5, 1.0, 0.3867], ["Si", 0.6667, 0.3333, 0.3867], ["Si", 0.8333, 0.6667, 0.3867], ["Si", 0.8333, 0.1667, 0.3867], ["C", 0.1667, 0.6667, 0.3726], ["C", 0.3333, 0.0, 0.3726], ["C", 0.1667, 0.1667, 0.3726], ["C", 0.3333, 0.5, 0.3726], ["C", 0.5, 0.8333, 0.3726], ["C", 0.5, 0.3333, 0.3726], ["C", 0.6667, 0.6667, 0.3726], ["C", 0.8333, 0.0, 0.3726], ["C", 0.6667, 0.1667, 0.3726], ["C", 0.8333, 0.5, 0.3726], ["C", 0.0, 0.8333, 0.3726], ["C", 0.0, 0.3333, 0.3726], ["H", 0.1667, 0.6667, 0.3487], ["H", 0.3333, 0.0, 0.3487], ["H", 0.1667, 0.1667, 0.3487], ["H", 0.3333, 0.5, 0.3487], ["H", 0.5, 0.8333, 0.3487], ["H", 0.5, 0.3333, 0.3487], ["H", 0.6667, 0.6667, 0.3487], ["H", 0.8333, 0.0, 0.3487], ["H", 0.6667, 0.1667, 0.3487], ["H", 0.8333, 0.5, 0.3487], ["H", 0.0, 0.8333, 0.3487], ["H", 0.0, 0.3333, 0.3487], ["Si", 0.9997, 0.4997, 0.9991], ["Si", 0.1662, 0.8318, 0.9989], ["Si", 0.0026, 0.0012, 0.9996], ["Si", 0.1718, 0.3343, 0.9989], ["Si", 0.3298, 0.6634, 0.9986], ["Si", 0.3341, 0.1669, 0.9997], ["Si", 0.5053, 0.508, 0.0019], ["Si", 0.6689, 0.8354, 0.0003], ["Si", 0.4973, 0.9995, 0.9998], ["Si", 0.6693, 0.3399, 0.0001], ["Si", 0.8333, 0.6691, 0.0006], ["Si", 0.8357, 0.166, 0.0009], ["C", 0.1661, 0.6658, 0.0133], ["C", 0.3327, 0.0001, 0.0136], ["C", 0.1684, 0.1675, 0.0136], ["C", 0.3345, 0.5013, 0.014], ["C", 0.4991, 0.8326, 0.0127], ["C", 0.5006, 0.3357, 0.0135], ["C", 0.6701, 0.6716, 0.0153], ["C", 0.8354, 0.0001, 0.0141], ["C", 0.6669, 0.1685, 0.0131], ["C", 0.8357, 0.503, 0.014], ["C", 0.0013, 0.8344, 0.0135], ["C", 0.0033, 0.3345, 0.013], ["Si", 0.1663, 0.6663, 0.0556], ["Si", 0.3329, 0.9998, 0.0559], ["Si", 0.1669, 0.1668, 0.0559], ["Si", 0.333, 0.5001, 0.056], ["Si", 0.4994, 0.8327, 0.0556], ["Si", 0.4997, 0.3333, 0.056], ["Si", 0.6675, 0.6679, 0.0568], ["Si", 0.8338, 0.9996, 0.0562], ["Si", 0.6664, 0.167, 0.0558], ["Si", 0.8341, 0.5007, 0.0561], ["Si", 0.0003, 0.8334, 0.0559], ["Si", 0.0011, 0.3338, 0.0557], ["C", 0.1667, 0.5, 0.0701], ["C", 0.3333, 0.8333, 0.0701], ["C", 0.1667, 1.0, 0.0701], ["C", 0.3333, 0.3333, 0.0701], ["C", 0.5, 0.6667, 0.0701], ["C", 0.5, 0.1667, 0.0701], ["C", 0.6667, 0.5, 0.0701], ["C", 0.8333, 0.8333, 0.0701], ["C", 0.6667, 1.0, 0.0701], ["C", 0.8333, 0.3333, 0.0701], ["C", 0.0, 0.6667, 0.0701], ["C", 0.0, 0.1667, 0.0701], ["Si", 0.1667, 0.5, 0.1123], ["Si", 0.3333, 0.8333, 0.1123], ["Si", 0.1667, 1.0, 0.1123], ["Si", 0.3333, 0.3333, 0.1123], ["Si", 0.5, 0.6667, 0.1123], ["Si", 0.5, 0.1667, 0.1123], ["Si", 0.6667, 0.5, 0.1123], ["Si", 0.8333, 0.8333, 0.1123], ["Si", 0.6667, 1.0, 0.1123], ["Si", 0.8333, 0.3333, 0.1123], ["Si", 0.0, 0.6667, 0.1123], ["Si", 0.0, 0.1667, 0.1123], ["C", 0.1667, 0.6667, 0.1264], ["C", 0.3333, 0.0, 0.1264], ["C", 0.1667, 0.1667, 0.1264], ["C", 0.3333, 0.5, 0.1264], ["C", 0.5, 0.8333, 0.1264], ["C", 0.5, 0.3333, 0.1264], ["C", 0.6667, 0.6667, 0.1264], ["C", 0.8333, 0.0, 0.1264], ["C", 0.6667, 0.1667, 0.1264], ["C", 0.8333, 0.5, 0.1264], ["C", 0.0, 0.8333, 0.1264], ["C", 0.0, 0.3333, 0.1264], ["Si", 0.1667, 0.6667, 0.1685], ["Si", 0.3333, 0.0, 0.1685], ["Si", 0.1667, 0.1667, 0.1685], ["Si", 0.3333, 0.5, 0.1685], ["Si", 0.5, 0.8333, 0.1685], ["Si", 0.5, 0.3333, 0.1685], ["Si", 0.6667, 0.6667, 0.1685], ["Si", 0.8333, 0.0, 0.1685], ["Si", 0.6667, 0.1667, 0.1685], ["Si", 0.8333, 0.5, 0.1685], ["Si", 0.0, 0.8333, 0.1685], ["Si", 0.0, 0.3333, 0.1685], ["C", 1.0, 0.5, 0.1824], ["C", 0.1667, 0.8333, 0.1824], ["C", 0.0, 0.0, 0.1824], ["C", 0.1667, 0.3333, 0.1824], ["C", 0.3333, 0.6667, 0.1824], ["C", 0.3333, 0.1667, 0.1824], ["C", 0.5, 0.5, 0.1824], ["C", 0.6667, 0.8333, 0.1824], ["C", 0.5, 1.0, 0.1824], ["C", 0.6667, 0.3333, 0.1824], ["C", 0.8333, 0.6667, 0.1824], ["C", 0.8333, 0.1667, 0.1824], ["Si", 1.0, 0.5, 0.2247], ["Si", 0.1667, 0.8333, 0.2247], ["Si", 0.0, 0.0, 0.2247], ["Si", 0.1667, 0.3333, 0.2247], ["Si", 0.3333, 0.6667, 0.2247], ["Si", 0.3333, 0.1667, 0.2247], ["Si", 0.5, 0.5, 0.2247], ["Si", 0.6667, 0.8333, 0.2247], ["Si", 0.5, 1.0, 0.2247], ["Si", 0.6667, 0.3333, 0.2247], ["Si", 0.8333, 0.6667, 0.2247], ["Si", 0.8333, 0.1667, 0.2247], ["C", 0.1667, 0.6667, 0.2388], ["C", 0.3333, 0.0, 0.2388], ["C", 0.1667, 0.1667, 0.2388], ["C", 0.3333, 0.5, 0.2388], ["C", 0.5, 0.8333, 0.2388], ["C", 0.5, 0.3333, 0.2388], ["C", 0.6667, 0.6667, 0.2388], ["C", 0.8333, 0.0, 0.2388], ["C", 0.6667, 0.1667, 0.2388], ["C", 0.8333, 0.5, 0.2388], ["C", 0.0, 0.8333, 0.2388], ["C", 0.0, 0.3333, 0.2388], ["H", 0.1667, 0.6667, 0.2626], ["H", 0.3333, 0.0, 0.2626], ["H", 0.1667, 0.1667, 0.2626], ["H", 0.3333, 0.5, 0.2626], ["H", 0.5, 0.8333, 0.2626], ["H", 0.5, 0.3333, 0.2626], ["H", 0.6667, 0.6667, 0.2626], ["H", 0.8333, 0.0, 0.2626], ["H", 0.6667, 0.1667, 0.2626], ["H", 0.8333, 0.5, 0.2626], ["H", 0.0, 0.8333, 0.2626], ["H", 0.0, 0.3333, 0.2626], ["O", 0.3313, 0.6525, 0.6497], ["Y", 0.8912, 0.8739, 0.7367], ["O", 0.4995, 0.999, 0.6498], ["Y", 0.6208, 0.0372, 0.7553], ["O", 0.3337, 0.5106, 0.8315], ["Y", 0.326, 0.4595, 0.6756], ["O", 0.3016, 0.7097, 0.8893], ["O", 0.4655, 0.344, 0.7586], ["O", 0.5344, 0.1106, 0.7958], ["O", 0.6292, 0.5039, 0.9122], ["O", 0.9921, 0.076, 0.7011], ["O", 0.9179, 0.3023, 0.7197], ["Y", 0.8589, 0.2898, 0.8703], ["O", 0.5059, 0.4385, 0.8542], ["O", 0.323, 0.1694, 0.6488], ["O", 0.3793, 0.8448, 0.7662], ["Y", 0.9384, 0.8586, 0.8693], ["Y", 0.4671, 0.8316, 0.6801], ["O", 0.8283, 0.8065, 0.9133], ["O", 0.0324, 0.822, 0.7087], ["O", 0.3179, 0.6529, 0.9619], ["Y", 0.7654, 0.2642, 0.6783], ["O", 0.7236, 0.4466, 0.7928], ["O", 0.2504, 0.212, 0.813], ["O", 0.7753, 0.8068, 0.6937], ["Y", 0.2664, 0.5923, 0.7487], ["O", 0.9482, 0.6734, 0.8533], ["O", 0.0493, 0.6119, 0.7611], ["Ti", 0.1543, 0.478, 0.8238], ["O", 0.4027, 0.2221, 0.8969], ["O", 0.1751, 0.6651, 0.8301], ["O", 0.4473, 0.5738, 0.7721], ["O", 0.6652, 0.3485, 0.6489], ["O", 0.7702, 0.1035, 0.8363], ["Ti", 0.4579, 0.2455, 0.7254], ["O", 0.8193, 0.6667, 0.9639], ["O", 0.6773, 0.3541, 0.9634], ["O", 0.5246, 0.5324, 0.9657], ["Y", 0.1524, 0.0174, 0.6758], ["O", 0.7209, 0.9394, 0.7851], ["Ti", 0.81, 0.9683, 0.6738], ["Y", 0.4498, 0.8235, 0.9296], ["O", 0.7952, 0.2382, 0.7756], ["O", 0.6746, 0.8342, 0.9628], ["O", 0.4876, 0.4038, 0.7033], ["O", 0.979, 0.4671, 0.6485], ["Y", 0.9461, 0.1898, 0.8007], ["O", 0.1236, 0.8358, 0.8959], ["Y", 0.1372, 0.4616, 0.9283], ["Y", 0.3939, 0.3652, 0.9355], ["Y", 0.449, 0.4164, 0.8048], ["O", 0.4631, 0.6419, 0.7133], ["O", 0.0511, 0.8794, 0.7745], ["Y", 0.6743, 0.1742, 0.9386], ["O", 0.9996, 0.1143, 0.7593], ["O", 0.6568, 0.0007, 0.9111], ["O", 0.5124, 0.5151, 0.6475], ["Ti", 0.0349, 0.2288, 0.7261], ["O", 0.1592, 0.3212, 0.648], ["O", 0.5277, 0.6828, 0.9152], ["O", 0.1652, 0.8328, 0.9626], ["O", 0.967, 0.9986, 0.826], ["Ti", 0.5766, 0.3551, 0.8811], ["O", 0.8326, 0.1552, 0.9647], ["O", 0.0661, 0.3074, 0.8462], ["O", 0.8293, 0.1437, 0.6485], ["O", 0.6576, 0.8432, 0.6478], ["Y", 0.6981, 0.5711, 0.678], ["O", 0.9697, 0.9834, 0.6467], ["Y", 0.4772, 0.641, 0.8683], ["O", 0.7123, 0.7804, 0.8501], ["O", 0.1347, 0.4188, 0.786], ["Ti", 0.7024, 0.2799, 0.8096], ["Ti", 0.6726, 0.6883, 0.9371], ["O", 0.1908, 0.3409, 0.9621], ["Y", 0.8778, 0.0401, 0.9278], ["O", 0.7184, 0.6313, 0.7412], ["Ti", 0.1255, 0.6942, 0.8752], ["Y", 0.1682, 0.9896, 0.9334], ["Y", 0.2242, 0.253, 0.8669], ["Ti", 0.122, 0.0171, 0.806], ["O", 0.1667, 0.8457, 0.6487], ["O", 0.3333, 0.1678, 0.9625], ["O", 0.6848, 0.0034, 0.7022], ["Y", 0.3718, 0.8963, 0.8139], ["O", 0.8358, 0.4932, 0.6995], ["O", 0.5048, 0.8296, 0.8358], ["O", 0.247, 0.7227, 0.7082], ["O", 0.2963, 0.0727, 0.7199], ["O", 0.0106, 0.5299, 0.896], ["O", 0.8659, 0.669, 0.6467], ["Ti", 0.5256, 0.5429, 0.7386], ["Y", 0.1909, 0.8451, 0.7412], ["O", 0.0092, 0.0051, 0.9628], ["O", 0.214, 0.3859, 0.7219], ["Y", 0.8339, 0.4324, 0.7452], ["O", 0.4926, 0.9981, 0.9629], ["O", 0.9497, 0.2588, 0.9106], ["Y", 0.0476, 0.6523, 0.6769], ["O", 0.1948, 0.9359, 0.8295], ["O", 0.6433, 0.282, 0.8485], ["O", 0.916, 0.4049, 0.8231], ["O", 0.0712, 0.0697, 0.8954], ["Ti", 0.6945, 0.9112, 0.8262], ["O", 0.992, 0.494, 0.962], ["Y", 0.9579, 0.6222, 0.8081], ["O", 0.6152, 0.2206, 0.7256], ["O", 0.288, 0.421, 0.8993], ["O", 0.7233, 0.3313, 0.9025], ["Y", 0.8484, 0.5292, 0.9315]]}, "definitions": "The barrier for holes is the channel's valence edge less the insulator's, and that for electrons is the insulator's conduction edge less the channel's. By our own rule, the glass's valence edge passes over one filled level for every 20 anions, which in oxides usually puts it 0.2 to 0.7 eV under the highest, and with nitrogen can put it further. Its conduction edge passes over up to as many empty levels that are spread over fewer than ten atoms.", "notes_on_the_results": {"known_limit": "Against 12 measured cases on GaN and SiC, ten of this method's conduction edges were within about 0.8 eV, as often high as low. MgO's was about 3 eV too low, and that of an oxide of Al and Ti 1.5 eV too high. So a change in the barrier for electrons between insulators was no better than predicting none. "}, "run_times": ["r²SCAN and HSE06 on the channel's crystal (8 atoms): 8 s on 16 vCPUs (Intel Xeon).", "melt, quench and vibrations of the glass with PET-MAD, 6 runs (98 atoms): 1,587 to 1,662 s each on 4 vCPUs (AMD EPYC).", "r²SCAN relaxation of the glass in the DFT code, 6 runs (98 atoms): 84 to 285 s each on 16 vCPUs (AMD EPYC).", "levels of the glass in the DFT code, once with HSE06 and twice with dielectric-dependent PBE0, 6 runs (98 atoms): 215 to 351 s each on 16 vCPUs (AMD EPYC).", "melt and quench of the insulator on the channel with PET-MAD, 10 runs (278 atoms): 615 to 1,446 s each on 16 vCPUs (AMD EPYC, Intel Xeon).", "r²SCAN relaxation of the stack in the DFT code, 10 runs (374 atoms): 202 to 395 s each on 16 vCPUs (AMD EPYC)."]}